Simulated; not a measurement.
{"formula": "Ca2PdIn", "space_group": "R3m", "property": "optical response and colour of a metal", "method": {"name": "r²SCAN+rVV10", "program": "dft", "known_error": "In our tests on 21 metals, its reflectance near 633 nm missed the measured one by 4 percentage points in the median, but by 19 to 28 in copper, TiN and AuAl₂, and in an earlier test by 38 in VN."}, "notes": ["The spectrum is that of independent particles, without local fields or spin–orbit coupling. The free electrons' damping isn't calculated, but taken as 0.1 eV. The transitions between bands are smeared by 0.1 eV, and their lifetimes, which would smooth peaks and dips, are left out.", "A reflectance is a flat surface's at normal incidence, and the colour is that of its mirror reflection in daylight. They and ε are means over polarisations. The film is free-standing and has that mean ε, and the sunlight is AM1.5G. The sphere is far smaller than the wavelength, and a value for a range is a mean over photon energy.", "The lowest plasmon is taken as the first energy at which ε₁ rises through zero with an ε₂ under 2, or under 5 if that zero is sharp. The strongest peak of energy loss can lie far higher. Over 8 eV ε₁ often grazes zero, so the plasmon can be many eV wide, and another zero could have counted. Its energy hasn't been tested against measurement."], "caution": "The crystal's structure or ground state is in some doubt; see the notes after the results.", "values": {"unscreened_plasma_energy_of_free_electrons_eV": 3.51, "least_unscreened_plasma_energy_over_polarisations_eV": 1.89, "polarisation_of_plasmon_and_onset": "across c", "lowest_plasmon_eV": 10.73, "interband_onset_eV": null, "reflectance_percent": {"450 nm": 40, "550 nm": 45, "633 nm": 54, "650 nm": 56}, "permittivity_at_633_nm": {"ε1": -4.5, "ε2": 8.2}, "interband_ε2": {"0.5 eV": 31, "0.75 eV": 66, "1 eV": 33, "1.25 eV": 18, "1.5 eV": 11, "2 eV": 7.7, "3 eV": 6.8, "5 eV": 4.3}, "plasmonic_quality_−ε1/ε2_at_633_nm": 0.55, "colour_CIELAB": {"L*": 73, "a*": 5, "b*": 8, "C*": 10}, "sunlight_absorbed_by_an_opaque_piece_percent": 43, "daylight_through_a_10_nm_film_percent": 49, "width_of_hyperbolic_range_eV": 0.04, "absorption_of_a_small_sphere_in_water_um2_per_um3": {"400 to 700 nm": 30, "700 to 1350 nm": 7.9}, "mean_interband_ε2_from_800_to_2500_nm": 34}, "structure": {"cell": {"a": 4.814, "c": 15.476}, "sites": [["Ca", "3a", 0, 0, 0], ["Ca", "3a", 0, 0, 0.2086], ["Pd", "3a", 0, 0, 0.4257], ["In", "3a", 0, 0, 0.7665]], "relaxed_in": "r²SCAN+rVV10", "starting_structure": "a guess, made by putting other elements into a known structure and scaling its cell"}, "ground_state": {"method": "r²SCAN+rVV10", "program": "dft", "energy_above_hull_meV_per_atom": 166, "magnetic_order": "none"}, "notes_on_the_results": {"notes": ["The free electrons' plasma energy is 3.51 eV (4.1 across c and 1.9 along c). The plasmon is given for light polarised across c, where the crystal conducts best. That polarisation's ε₁ first rises through zero at 0.56 eV, but with an ε₂ of 52 that is too damped to count as a plasmon. The lowest zero that is sharp, or has little loss, is the plasmon at 10.73 eV.", "Up to 8 eV, the mean ε₂ of the transitions between bands has local peaks of 66 at 0.8 eV, 8.5 at 3.6 eV and 4.2 at 6.1 eV. For light polarised across c, the ε₂ of the transitions between bands is already over 1 at 0.3 eV, the lowest energy that is looked at, so no onset is given. A clear window, in which it stays under 1 just above the plasmon, is looked for only where the plasmon lies under 5 eV.", "At 633 nm, by axis, ε is −6.7 + 8.2i across c and −0.05 + 8.1i along c. Depending on the polarisation, it reflects 61% across c and 39% along c, a contrast of 22 points.", "Between 0.5 and 5 eV, a small sphere of it in water absorbs with its most prominent peak at 3.08 eV, where its cross-section for each volume is 39 μm² per μm³ and ε is −0.06 + 5.6i. By 5 eV that cross-section has risen further, to 94. The sphere's plasmon needs ε₁ near −3.5 and a small ε₂.", "From 1.97 eV to 2.83 eV, ε₁ is negative for one polarisation and positive for another, and that is the widest of several such stretches. But to count as hyperbolic it has to be larger in size than ε₂ in both, and no such range is 0.05 eV wide. Within that stretch it comes nearest at 2.46 eV, where ε is −1.7 + 6.2i across c and 2.4 + 8.7i along c.", "The remaining notes are on the crystal's structure and ground state.", "The crystal's relaxation moved far from the starting structure.", "The crystal's strongest bonds, judged by their lengths, formed layers before its relaxation, and now form a three-dimensional network."]}, "run_times": {"this_property": ["r²SCAN+rVV10 single point with independent-particle optics (4 atoms, 675 k-points, 71 bands, k·p interpolation between the k-points): 51 s on 4 vCPUs (AMD EPYC)."]}}